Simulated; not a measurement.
{"formula": "Ta2VRh", "space_group": "Ama2", "property": "Bader charges", "method": {"name": "r²SCAN, with Bader's analysis of the density", "program": "our DFT code", "known_error": "In our tests on over 100 crystals, our DFT code's and VASP's mean charges of an element differed by 0.01 e in the median, and by about 0.3 e at most, in perchlorates, where our DFT code's match a calculation with all the electrons."}, "notes": ["Sites are numbered by element in the order of the structure's list, and are given only where an element's atoms differ by 0.05 e or more.", "A Bader charge is not an oxidation state: in a salt it's usually smaller, and in an alloy it also counts how the atoms share the space.", "Our own script averages the atoms' charges, and gives any maximum of the density on a bond between two like atoms of a non-metal or metalloid to those atoms.", "Electrons between the atoms, as in an electride, count as an atom's unless the density has a maximum there.", "The values leave out spin–orbit coupling."], "values": {"mean_charges_e": {"Ta": 0.58, "V": 0.73, "Rh": -1.89}, "charges_of_unlike_sites_e": {"Ta1": 0.6, "Ta2": 0.55}, "mean_basin_volumes_Å3": {"Ta": 15.6, "V": 11.3, "Rh": 20.7}}, "structure": {"cell": {"a": 5.082, "b": 7.075, "c": 7.044}, "sites": [["Ta", "4a", 0, 0, 0], ["Ta", "4b", 0.25, 0.1245, 0.382], ["V", "4b", 0.25, 0.3745, 0.1314], ["Rh", "4b", 0.25, 0.2497, 0.754]], "relaxed_in": "r²SCAN", "starting_structure": "a calculated one from the Open Quantum Materials Database"}, "ground_state": {"method": "r²SCAN", "program": "our DFT code", "energy_above_hull_meV_per_atom": 34, "magnetic_order": "none"}, "run_times": {"this_property": ["Our DFT code, r²SCAN single point with Bader charges (8 atoms, 700 k-points): 1.9 min on 4 vCPUs (Intel Xeon)."]}}